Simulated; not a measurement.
{"formula": "YCrO3", "space_group": "C2/c", "property": "lattice thermal conductivity", "of": {"temperature_K": 300}, "method": {"name": "harmonic phonons by finite displacements in r²SCAN+U", "program": "Our DFT code for the forces and phonopy 4.13 for the interpolation, with our own scripts for the force constants and sums", "known_error": "In our tests of r²SCAN, 11 of 136 crystals with a measured structure had an imaginary mode, and in 7 crystals whose lowest mode was at 20i to 73i cm⁻¹, VASP's lay within 9 cm⁻¹ of it."}, "notes": ["Wavevectors q are in the reciprocal axes of the conventional cell.", "The remaining notes are on the crystal's structure and ground state.", "In our tests on oxides, the gap in r²SCAN with a U missed measured ones by 0.5 eV on average, and was about as often too wide as too narrow.", "r²SCAN+U can choose the wrong magnetic order, or give one to a crystal that really has none."], "caution": "Some of these results are doubtful; see the notes after them.", "structure": {"cell": {"a": 9.385, "b": 5.37, "c": 9.312, "beta": 109.89}, "sites": [["Y", "8f", 0.1368, 0.2159, 0.6352], ["Cr", "4c", 0.25, 0.25, 0], ["Cr", "4e", 0, 0.2643, 0.25], ["O", "8f", 0.071, 0.2368, 0.0706], ["O", "8f", 0.1511, 0.479, 0.8342], ["O", "8f", 0.1618, 0.0219, 0.3543]], "relaxed_in": "r²SCAN+U (U = 1 eV on Cr)", "starting_structure": "a calculated one from the Alexandria database"}, "values": {"conductivity_W_per_m_K": null}, "ground_state": {"method": "r²SCAN+U", "program": "our DFT code", "energy_above_hull_meV_per_atom": 53, "magnetic_order": "ferrimagnetic"}, "notes_on_the_results": {"notes": ["No conductivity was calculated, since the Boltzmann equation needs every phonon to be real.", "There are imaginary modes at 2 of the 6 wavevectors that were calculated. The lowest calculated mode is 98i cm⁻¹ at the zone-boundary point q = (1, 0, 0). It has 52% of its kinetic energy on Y and 47% on O. O moves furthest. So the crystal would distort at 0 K, unless zero-point motion prevents it. Heat can make such a structure stable, which harmonic phonons can't show.", "The remaining notes are on the crystal's structure and ground state.", "The crystal lies 53 meV per atom above another structure of this formula, one from the Materials Project in space group Pnma.", "Its opposed Cr moments are equal, as in an antiferromagnet, and it counts as ferrimagnetic only because no symmetry relates their sites."]}, "run_times": {"this_property": ["Our DFT code, r²SCAN+U single point, 148 runs (spin-polarised): from 18 s (20 atoms, 120 k-points) to 4.8 min (40 atoms, 60 k-points) on 16 vCPUs, summing to 3.9 h.", "Our DFT code, PBEsol+U single point (20 atoms, 50 k-points, spin-polarised): 25 s on 4 vCPUs (Intel Xeon).", "Our DFT code, PBEsol+U single point (20 atoms, 192 k-points, spin-polarised): 10 s on 16 vCPUs (AMD EPYC).", "Our DFT code, PBEsol+U relaxation (20 atoms, 50 k-points, spin-polarised, 6 steps): 11 s on 16 vCPUs (AMD EPYC).", "Our DFT code, PBEsol+U single point with band energies, 2 runs (20 atoms, 192 k-points, spin-polarised): 24 s (bands at 10 k-points) and 38 s (bands at 98 k-points) on 16 vCPUs (Intel Xeon).", "Our DFT code, PBEsol+U DFPT permittivity and Born charges with their ground state (20 atoms, 64 k-points, further k-points of its own for the field's response, spin-polarised): 47 s on 16 vCPUs (AMD EPYC).", "phonopy, phonon spectrum and thermal properties from given force constants (20 atoms): 13 s on 4 vCPUs (AMD EPYC).", "phonopy, phonon density of states from given force constants (20 atoms): 6 s on 4 vCPUs (AMD EPYC).", "Together these used 62 vCPU-hours."]}}